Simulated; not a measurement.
{"formula": "BaCa2YAu4", "space_group": "R-3m", "property": "plasma frequency and Fermi velocity", "method": {"name": "r²SCAN", "program": "The DFT code and BoltzTraP2 26.3.1", "known_error": "In our tests on 28 metals, its plasma frequencies missed the measured ones by 13% in the median and were mostly too high, most of all in the magnets Fe and FeSn, at 1.7 and 2.6 times the measured."}, "notes": ["BoltzTraP2 interpolated the bands from 290 irreducible k-points. The sums over the Fermi surface are at 300 K, without spin–orbit coupling. The plasma frequency is Drude's, unscreened. All electrons are taken to have one mean free path λ, which isn't calculated. Correlations that make electrons heavier are left out."], "structure": {"cell": {"a": 5.101, "c": 27.813}, "sites": [["Ba", "3a", 0, 0, 0], ["Ca", "6c", 0, 0, 0.2422], ["Y", "3b", 0, 0, 0.5], ["Au", "6c", 0, 0, 0.1329], ["Au", "6c", 0, 0, 0.3944]], "relaxed_in": "r²SCAN", "starting_structure": "a calculated one from the Alexandria database"}, "values": {"plasma_frequency_eV": 3.92, "rms_fermi_velocity_1e5_m_per_s": 4.99, "resistivity_times_mean_free_path_1e-16_ohm_m2": 17.2, "lowest_plasma_frequency_eV": 2.66, "highest_plasma_frequency_eV": 4.41, "resistivity_times_mean_free_path_along_best_axis_1e-16_ohm_m2": 13.6, "resistivity_times_mean_free_path_along_worst_axis_1e-16_ohm_m2": 36.0}, "ground_state": {"method": "r²SCAN", "program": "dft", "energy_above_hull_meV_per_atom": 56, "magnetic_order": "none"}, "notes_on_the_results": {"notes": ["The plasma frequency is 4.41 eV in the ab plane and 2.66 along c, with a root mean square of 3.92. On their own k-mesh, these sums have 0.61 states per eV and atom at the Fermi level.", "The resistivity times λ is 13.6 × 10⁻¹⁶ Ω m² in the ab plane and 36.0 along c, with a harmonic mean of 17.2."]}, "run_times": {"this_property": ["r²SCAN single point with band energies (8 atoms, 256 k-points, bands at 48 k-points): 19 s on 4 vCPUs (AMD EPYC).", "r²SCAN single point with band energies, 4 runs (8 atoms, 256 k-points): from 10 s (bands at 290 k-points) to 14 s (bands at 320 k-points) on 16 vCPUs (AMD EPYC), summing to 50 s.", "BoltzTraP2, band interpolation and Boltzmann transport, 3 runs (8 atoms, 5 bands): from 4 s (48 irreducible k-points) to 5 s (290 irreducible k-points) on 4 vCPUs (AMD EPYC), summing to 14 s.", "Together these used 16 vCPU-minutes."]}}